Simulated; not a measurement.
{"formula": "MgRuIrSi", "space_group": "F-43m", "property": "Mössbauer parameters", "of": {"nucleus": "193Ir"}, "method": {"name": "r²SCAN", "program": "dft", "known_error": "In our tests its isomer shifts missed 7 measured ones by 0.12 mm/s on average, of a range of 2.5, but none was in an alloy."}, "notes": ["The parameters are for atoms at rest. They are calculated with harder PAW data than usual. Velocities are for the γ ray of 73 keV.", "The isomer shift is against Ir metal, from the density at the nucleus by a straight line that is fitted to the measured shifts of 7 sites. So few sites make the known error itself unsure, and five of them are complex ions, which we calculated in salts of our own choice.", "The values leave out spin–orbit coupling."], "values": {"sites": {"Ir": {"isomer_shift_mm_per_s": -0.49, "quadrupole_splitting_mm_per_s": 0}}}, "structure": {"cell": {"a": 5.955}, "sites": [["Mg", "4a", 0, 0, 0], ["Ru", "4c", 0.25, 0.25, 0.25], ["Ir", "4d", 0.75, 0.75, 0.75], ["Si", "4b", 0.5, 0.5, 0.5]], "relaxed_in": "r²SCAN", "starting_structure": "a calculated one from the Alexandria database"}, "ground_state": {"method": "r²SCAN", "program": "dft", "energy_above_hull_meV_per_atom": 21, "magnetic_order": "none"}, "notes_on_the_results": {"notes": ["By Löwdin's projections, Ir's d orbitals hold 8.34 electrons. These counts move charge from anions to cations, so they compare only between sites with like neighbours, and to about 0.03 electron."]}, "run_times": {"this_property": ["r²SCAN single point with electric field gradients, 2 runs (4 atoms, 800 eV cutoff): 27 s (19×19×19 k-mesh) and 62 s (27×27×27 k-mesh) on 4 vCPUs (AMD EPYC).", "r²SCAN single point (4 atoms, 16×16×16 k-mesh): 12 s on 4 vCPUs (AMD EPYC).", "Together these used 6.7 vCPU-minutes."]}}